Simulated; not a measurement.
{"formula": "Cu2MgSiTe3S", "space_group": "Cm", "property": "large polarons", "method": {"name": "r²SCAN+rVV10, by Fröhlich's model and Feynman's solution of it, from the band masses, the Born charges and the vibrations at Γ, with the response to a field in r²SCAN", "program": "dft", "known_error": "In our tests on six simple semiconductors and halides, the electrons' coupling lay within 20% of the value that follows from measurements in five (listed by Devreese, arXiv:cond-mat/0004497) and was half of it in CuCl (whose measured phonon we took from memory), and holes, edges of d or f bands and compounds of Pb, Bi or Po weren't tested."}, "notes": ["Spin–orbit coupling is left out. Where an edge is made of the levels of Te, other than s levels, it can change that carrier's mass severalfold, and the other values change with the mass.", "Masses are in electron masses, at the polar phonons' energy from each band edge, and α is the Fröhlich coupling. The model leaves out short-range forces, which can trap a carrier whatever its α.", "Here k is in the reciprocal vectors of the cell that is given.", "The remaining notes are on the crystal's structure and ground state.", "r²SCAN+rVV10 puts Cu's and Ag's filled d levels too high, so such a compound's gap is typically 0.6 to 1.1 eV too narrow, and can close."], "caution": "Some of these results are doubtful; see the notes after them.", "structure": {"cell": {"a": 8.384, "b": 8.391, "c": 6.968, "beta": 125.8}, "sites": [["Cu", "4b", 0, 0.225, 0], ["Mg", "2a", 0.4545, 0, 0.4455], ["Si", "2a", 0.0048, 0, 0.4664], ["Te", "2a", 0.6314, 0, 0.2041], ["Te", "4b", 0.1253, 0.2365, 0.7413], ["S", "2a", 0.0916, 0, 0.2256]], "relaxed_in": "r²SCAN+rVV10", "starting_structure": "a calculated one from the Open Quantum Materials Database"}, "values": {"electron_frohlich_coupling": null, "electron_polaron_binding_meV": null, "electron_polaron_mass_m_e": null, "hole_frohlich_coupling": 0.367, "hole_polaron_binding_meV": 12, "hole_polaron_mass_m_e": 0.54, "mean_longitudinal_polar_phonon_meV": 33}, "ground_state": {"method": "r²SCAN+rVV10", "program": "dft", "energy_above_hull_meV_per_atom": 87, "magnetic_order": "none"}, "notes_on_the_results": {"notes": ["ε∞ is 8.49 and ε₀ is 10.4, and 1/ε∞ − 1/ε₀, as a mean over directions, is 0.0217. The longitudinal polar modes that screen most lie between 19 and 55 meV.", "Electrons, at the zone-boundary point k = (1, 0, −0.5): the conductivity mass is 0.40, and α uses ⟨√m⟩² = 0.39. Summed over the polar modes, α is 0.28, and with a mean phonon of 33 meV the length √(ħ/2mω) is 17.0 Å. The polaron is bound by 9.5 meV, and its mass is 0.42. None of these numbers for the electrons counts as a value, since in r²SCAN+rVV10 another valley at Γ, or a flat stretch of the band, lies within 0.05 eV of their edge, and the model leaves that out.", "Holes, at Γ: the conductivity mass is 0.49, and α uses ⟨√m⟩² = 0.63. Summed over the polar modes, α is 0.37, and with a mean phonon of 33 meV the length √(ħ/2mω) is 13.6 Å. The polaron is bound by 12.0 meV, and its mass is 0.54. With the band's anisotropy, the coupling adds to the polaron's mass, to first order, as α = 0.53 would in a round band. By direction and band, the masses run from about 0.15 to 2.8 or more, so one mass stands for them only roughly. Another valley at the zone-boundary point k = (1, 0, −0.5), 0.11 eV further from the gap, is left out.", "Each band within 0.12 eV of an edge is calculated out to 0.4 Å⁻¹ from it, and interpolated smoothly between the calculated directions. The conductivity mass is from the carriers' mean squared speed in those bands, by Boltzmann's weights. Their kT is set to two fifths of the phonons' energy, so that a parabolic band's current would be carried at that energy.", "For the coupling and the range of masses, a band is taken as a parabola in each direction, which understates α and the polaron's mass where it flattens further out. Where it doesn't reach the phonons' energy, the parabola is fitted where it comes nearest to that, and is rough. In the coupling, a split-off band counts by its Boltzmann factor at 300 K, or is left out if it's over 0.04 eV away and flat in some direction. A polaron's mass is the conductivity mass times the factor that Feynman's whole solution gives for the ellipsoid that best fits its band.", "With so narrow a calculated gap, ε∞ and a light band's mass can be far off, and the polarons' values with them."]}, "run_times": {"this_property": ["r²SCAN+rVV10 finite-difference Γ-point phonons with their ground state (8 atoms, 120 k-points): 99 s on 16 vCPUs (AMD EPYC).", "r²SCAN DFPT permittivity and Born charges with their ground state (8 atoms, 120 k-points, further k-points of its own for the field's response): 58 s on 16 vCPUs (AMD EPYC).", "r²SCAN+rVV10 single point with band energies, 2 runs (8 atoms, 60 k-points, bands at 105 k-points): 11 to 13 s each on 16 vCPUs (AMD EPYC).", "r²SCAN+rVV10 single point with band energies, 6 runs (8 atoms, 60 k-points): from 13 s (bands at 1 k-point) to 52 s (bands at 169 k-points) on 4 vCPUs, summing to 2.1 min.", "Together these used 57 vCPU-minutes."]}}